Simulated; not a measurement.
{"formula": "Fe2Si", "space_group": "Cmcm", "property": "optical response and colour of a metal", "method": {"name": "r²SCAN", "program": "dft", "known_error": "In our tests on 21 metals, its reflectance near 633 nm missed the measured one by 4 percentage points in the median, but by 19 to 28 in copper, TiN and AuAl₂, and in an earlier test by 38 in VN."}, "notes": ["The spectrum is that of independent particles, without local fields or spin–orbit coupling. The free electrons' damping isn't calculated, but taken as 0.1 eV. The transitions between bands are smeared by 0.1 eV, and their lifetimes, which would smooth peaks and dips, are left out.", "A reflectance is a flat surface's at normal incidence, and the colour is that of its mirror reflection in daylight. They and ε are means over polarisations. The film is free-standing and has that mean ε, and the sunlight is AM1.5G. The sphere is far smaller than the wavelength, and a value for a range is a mean over photon energy.", "These are the figures of the magnetic order that is given, and can change much with that order. The plasma energy and colour can be far off if the moments are false.", "The lowest plasmon is taken as the first energy at which ε₁ rises through zero with an ε₂ under 2, or under 5 if that zero is sharp. The strongest peak of energy loss can lie far higher. Over 8 eV ε₁ often grazes zero, so the plasmon can be many eV wide, and another zero could have counted. Its energy hasn't been tested against measurement.", "The remaining notes are on the crystal's structure and ground state.", "r²SCAN puts the magnetic metals Cr, Fe and Co too low in energy beside many of their compounds, so one that has been made can seem unstable, most of all where that element is among its competing phases.", "r²SCAN can give a metal moments that are too large, or that the real one lacks, and can choose the wrong order."], "caution": "The crystal's structure or ground state is in some doubt; see the notes after the results.", "values": {"unscreened_plasma_energy_of_free_electrons_eV": 5.55, "least_unscreened_plasma_energy_over_polarisations_eV": 5.3, "polarisation_of_plasmon_and_onset": "none, as they are those of the mean ε", "lowest_plasmon_eV": 20.71, "interband_onset_eV": null, "reflectance_percent": {"450 nm": 47, "550 nm": 49, "633 nm": 52, "650 nm": 52}, "permittivity_at_633_nm": {"ε1": -1.1, "ε2": 16}, "interband_ε2": {"0.5 eV": 54, "0.75 eV": 31, "1 eV": 25, "1.25 eV": 22, "1.5 eV": 20, "2 eV": 16, "3 eV": 14, "5 eV": 8.4}, "plasmonic_quality_−ε1/ε2_at_633_nm": 0.07, "colour_CIELAB": {"L*": 76, "a*": 1, "b*": 2, "C*": 2}, "sunlight_absorbed_by_an_opaque_piece_percent": 40, "daylight_through_a_10_nm_film_percent": 28, "width_of_hyperbolic_range_eV": 0.0, "absorption_of_a_small_sphere_in_water_um2_per_um3": {"400 to 700 nm": 17, "700 to 1350 nm": 6.3}, "mean_interband_ε2_from_800_to_2500_nm": 28}, "structure": {"cell": {"a": 3.083, "b": 11.508, "c": 3.854}, "sites": [["Fe", "4c", 0, 0.0703, 0.25], ["Fe", "4c", 0, 0.7398, 0.25], ["Si", "4c", 0, 0.4065, 0.25]], "relaxed_in": "r²SCAN", "starting_structure": "a calculated one from the Alexandria database"}, "ground_state": {"method": "r²SCAN", "program": "dft", "energy_above_hull_meV_per_atom": 70, "magnetic_order": "ferromagnetic"}, "notes_on_the_results": {"notes": ["The free electrons' plasma energy is 5.55 eV (5.8 along a, 5.3 along b and 5.5 along c). The mean ε₁ first rises through zero at 2.22 eV, but with an ε₂ of 15 that is too damped to count as a plasmon. The lowest zero that is sharp, or has little loss, is the plasmon at 20.71 eV.", "Up to 8 eV, the mean ε₂ of the transitions between bands has a local peak of 11 at 7.3 eV. It is already over 1 at 0.3 eV, the lowest energy that is looked at, so no onset is given. A clear window, in which it stays under 1 just above the plasmon, is looked for only where the plasmon lies under 5 eV.", "At 633 nm, by axis, ε is −2.8 + 16i along a, −1.1 + 17i along b and 0.68 + 16i along c. Depending on the polarisation, it reflects 54% along a, 52% along b and 49% along c, a contrast of 4 points by the unrounded values.", "The absorption of a small sphere of it in water has no strong, clear peak between 0.5 and 5 eV, but rises to 49 μm² per μm³ by 5 eV. The sphere's plasmon needs ε₁ near −3.5 and a small ε₂.", "From 1.84 eV to 3.10 eV, ε₁ is negative for one polarisation and positive for another, and that is the widest of several such stretches. But to count as hyperbolic it has to be larger in size than ε₂ in both, and no such range is 0.05 eV wide. Within that stretch it comes nearest at 2.56 eV, where ε is 2.7 + 15i along a, −3.3 + 14i along b and 1.3 + 15i along c.", "The remaining notes are on the crystal's structure and ground state.", "Another structure of this formula, one from the Materials Project in space group P-3m1, lies 42 meV per atom below the crystal."]}, "run_times": {"this_property": ["r²SCAN single point with independent-particle optics (6 atoms, 1,536 k-points, 768-point k-mesh for the optics, 85 bands, k·p interpolation between the k-points, spin-polarised): 36 s on 16 vCPUs (AMD EPYC)."]}}